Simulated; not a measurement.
{"property": "binding energies and charge levels of a defect pair", "host": "wurtzite AlN", "formula": "AlN", "space_group": "P6_3mc", "defect": "B on a site of Al next to Y on a site of Al", "symbol": "B_Al–Y_Al", "method": "The defects' values and the gaps are calculated by DFT, and not measured. The main ones are the hybrid HSE06's, with PBE0's and r²SCAN's beside them where those were obtained. The program is the DFT code (and for some runs version 0.2.0), a plane-wave PAW code, at 420 eV, with one mean-value k-point in each supercell. In every functional the cell is held at r²SCAN's lattice, and the host's sites and the distances between them are r²SCAN's. At each charge r²SCAN relaxed many starts in the small cell (sites, bonds made or broken, spins and random moves), and the best of those in the main cell. HSE06 then relaxed the best few at the charges that might be stable, with further starts where a carrier might settle on one atom. PBE0, whose gap is wider, relaxed HSE06's lowest states again. Charged cells have Kumagai and Oba's correction (Phys. Rev. B 89, 195205), by our own code, with the static permittivity. Band edges are the perfect crystal's in the same functional, a hybrid's from a coarse mesh plus r²SCAN's change to a fine one, and they aren't shifted to the measured gap. As a check of the size, r²SCAN's lowest structures were relaxed again in the large cell. There is no spin–orbit coupling, dispersion term or vibrational energy. Each run's spin is collinear and fixed. Open shells with no net spin were tried only on dangling bonds in a covalent crystal, or where some moments had turned over by themselves. Holes on separate anions were mostly tried only with parallel spins, so their net spin is undecided.", "known_error": "Against 60 measured levels of pairs, most of them in Si and none a deep one in an oxide, this method's HSE06 missed by 0.09 eV on average and by at most 0.42, so close levels or spins may be in the wrong order, and 14 of the 60 came out metastable or at or beyond a band's edge. Against 18 measured binding energies HSE06 missed by 0.21 eV on average and by at most 0.74, nearly always binding too strongly. Other functionals' values weren't checked against measurements. Levels in wide-gap oxides and nitrides are probably less sure, since they move with the share of exact exchange. The large cell moved about 95% of r²SCAN's levels and bindings by 0.09 eV or less, though it tends to move a layered host's further. Searching 61 defects again, with three times the random moves, found a lower state in HSE06 for 5 of them, by 0.2 to 0.5 eV, and at 7 of 183 stable charges.", "definitions": "The two parts are nearest neighbours of their kinds of site, and an interstitial lies beside its partner or on an atom beside it. A binding energy is the separate parts' energy less the pair's, so it's positive where they attract. At a fixed charge the parts share it in the cheapest way that their counted states allow, which may leave a hole (h⁺) or an electron (e⁻) to the crystal. At a given Fermi level each has its own stable charge, and electrons come and go at that level. A neutral defect is the lowest of its neutral state and its charged ones with their carriers given to the crystal, at the band's edge or self-trapped. Each charge has the lowest sites, shape and spin that were found for it, so a level may join states on unlike sites. Levels are thermodynamic. Stable charges, structures and unlabelled values are HSE06's. A level at or just beyond an edge is of a localised state, and may lie inside the real gap, above all where HSE06's is too narrow. Another functional's values are for the same charges, from its own valence band, and may lie outside its own gap. They're left out where no such state was obtained in it, or its lowest isn't counted. A state isn't counted if a carrier has over 30% of its weight spread on the far half of the atoms, so shallow, hydrogen-like levels are missing, and such a donor or acceptor shows as charged across the gap. Nor is one in which the host breaks down at an extreme charge, by joining its anions with more holes than the parts bring or by further atoms leaving their sites, though most that have a milder charge's shape do count, as do most pairs with v_O at +2. Such states weren't searched in full. A state's energy is its cell's less the perfect cell's, with its electrons exchanged at the valence band's top and no reservoir for its atoms. Its nearest atoms are in Å from its middle. An atom's moment is the spin in its share of the cell, which can be a neighbour's dangling bond's. A small v is a vacancy.", "notes_with_values_in_HSE06_unless_they_name_another_method": [], "band_gap_eV": {"HSE06": 5.6, "PBE0": 6.32, "r2SCAN": 4.88}, "binding_energies": {"at_fixed_charge": [{"reaction": "B_Al(+1) + Y_Al(0) → B_Al–Y_Al(+1)", "binding_eV": {"HSE06": 0.76, "PBE0": 0.76, "r2SCAN": 0.79, "r2SCAN_in_the_large_cell": 0.76}}, {"reaction": "B_Al(0) + Y_Al(0) → B_Al–Y_Al(0)", "binding_eV": {"HSE06": 0.41, "PBE0": 0.42, "r2SCAN": 0.45, "r2SCAN_in_the_large_cell": 0.42}}, {"reaction": "B_Al(0) + Y_Al(0) + e⁻ → B_Al–Y_Al(-1)", "binding_eV": {"HSE06": 0.51}}], "by_fermi_level_in_HSE06": [{"fermi_level": "the valence band's top", "reaction": "B_Al(+1) + Y_Al(+1) + e⁻ → B_Al–Y_Al(+1)", "binding_eV": {"HSE06": 0.64}}, {"fermi_level": "mid-gap", "reaction": "B_Al(0) + Y_Al(0) → B_Al–Y_Al(0)", "binding_eV": {"HSE06": 0.41}}, {"fermi_level": "the conduction band's bottom", "reaction": "B_Al(0) + Y_Al(0) + e⁻ → B_Al–Y_Al(-1)", "binding_eV": {"HSE06": 0.51}}], "between_neutral_defects_in_HSE06": {"binding_eV": {"HSE06": 0.41}, "with_their_carriers_in_the_crystal": []}, "further_apart_in_r2SCAN": {"charge": 0, "about": "Some pairings beyond nearest neighbours, on the nearest pair's kinds of site, each relaxed once at its spin, with no search. A negative energy means that it's bound more strongly.", "pairings": [{"sites_apart_Å": 4.37, "energy_above_the_nearest_pair_eV": {"r2SCAN": 0.46}}, {"sites_apart_Å": 4.37, "energy_above_the_nearest_pair_eV": {"r2SCAN": 0.47}}, {"sites_apart_Å": 4.37, "energy_above_the_nearest_pair_eV": {"r2SCAN": 0.48}}]}}, "stable_charges_in_HSE06": [1, 0, -1], "charge_transition_levels": [{"transition": "(+1/0)", "above_valence_band_eV": {"HSE06": 0.89, "PBE0": 1.26, "r2SCAN": 0.38, "r2SCAN_in_the_large_cell": 0.39}, "below_conduction_band_in_HSE06_eV": 4.71}, {"transition": "(0/-1)", "above_valence_band_eV": {"HSE06": 5.5, "PBE0": 5.88, "r2SCAN": 4.86, "r2SCAN_in_the_large_cell": 4.85}, "below_conduction_band_in_HSE06_eV": 0.1}], "parts_alone": {"B_Al": {"stable_charges_in_HSE06": [1, 0], "charge_transition_levels": [{"transition": "(+1/0)", "above_valence_band_eV": {"HSE06": 0.54, "PBE0": 0.92, "r2SCAN": 0.04, "r2SCAN_in_the_large_cell": 0.04}, "below_conduction_band_in_HSE06_eV": 5.06}]}, "Y_Al": {"stable_charges_in_HSE06": [1, 0], "charge_transition_levels": [{"transition": "(+1/0)", "above_valence_band_eV": {"HSE06": 0.12, "PBE0": 0.48, "r2SCAN": -0.23, "r2SCAN_in_the_large_cell": -0.25}, "below_conduction_band_in_HSE06_eV": 5.48}], "levels_at_or_just_beyond_an_edge_in_HSE06": [{"transition": "(0/-1)", "above_valence_band_eV": {"HSE06": 5.86, "PBE0": 6.24, "r2SCAN": 5.24, "r2SCAN_in_the_large_cell": 5.26}, "below_conduction_band_in_HSE06_eV": -0.26, "below_conduction_band_in_PBE0_eV": 0.08}]}}, "states": [{"method": "HSE06", "charge": 2, "stable_for_fermi_levels_eV": null, "net_spin_μB": 2, "structure": "One B lies 0.57 Å from a 4-fold site of Al, with 3 N at 1.49 to 1.53 Å. One Y lies on a 4-fold site of Al, with 5 N at 2.14 to 2.75 Å. Those two atoms are 3.25 Å apart. Its largest moments, in μB, are 0.81 on N and 0.68 on N.", "energy_eV": {"HSE06": -2928.263}, "of_which_Kumagai_Oba_correction_eV": 0.941}, {"method": "HSE06", "charge": 1, "stable_for_fermi_levels_eV": [0.0, 0.89], "net_spin_μB": 1, "structure": "One Y lies on a 4-fold site of Al, with 5 N at 2.15 to 2.96 Å. One B lies 0.64 Å from a 4-fold site of Al, with 3 N at 1.46 to 1.53 Å. Those two atoms are 3.19 Å apart. Its largest moments, in μB, are 0.81 on N.", "energy_eV": {"HSE06": -2928.797}, "of_which_Kumagai_Oba_correction_eV": 0.293, "nearest_atoms": ["Y -1.00 0.58 1.10", "B 1.00 -0.58 -1.10", "N 0.80 -0.47 0.34", "N 1.89 0.46 -1.77", "N 0.56 -1.88 -1.77", "N -2.85 -0.38 0.60", "N -1.10 2.67 0.59", "N -1.09 0.63 3.31", "Al 3.61 -0.30 -1.23", "Al 2.08 -2.98 -1.23", "N -1.35 0.79 -1.83"], "next_state_found": {"method": "HSE06", "higher_by_eV": {"HSE06": 0.24}, "net_spin_μB": 1, "structure": "One Y lies on a 4-fold site of Al, with 5 N at 2.15 to 2.84 Å. One B lies 0.59 Å from a 4-fold site of Al, with 3 N at 1.48 to 1.54 Å. Those two atoms are 3.18 Å apart. Its largest moments, in μB, are 0.81 on N."}}, {"method": "HSE06", "charge": 0, "stable_for_fermi_levels_eV": [0.89, 5.5], "net_spin_μB": 0, "structure": "One Y lies 0.32 Å from a 4-fold site of Al, with 5 N at 2.15 to 2.67 Å. One B lies 0.57 Å from a 4-fold site of Al, with 3 N at 1.47 to 1.54 Å. Those two atoms are 3.04 Å apart.", "energy_eV": {"HSE06": -2927.91}, "of_which_Kumagai_Oba_correction_eV": 0, "nearest_atoms": ["Y -0.97 0.56 1.03", "B 0.97 -0.56 -1.03", "N 0.87 -0.51 0.44", "N 1.94 0.44 -1.69", "N 0.59 -1.91 -1.69", "N -2.85 -0.41 0.66", "N -1.08 2.68 0.66", "N -1.06 0.61 3.32", "N -1.19 0.69 -1.63"], "next_state_found": {"method": "HSE06", "higher_by_eV": {"HSE06": 0.19}, "net_spin_μB": 0, "structure": "One B lies on a 4-fold site of Al, with 4 N at 1.59 to 1.74 Å. One Y lies on a 4-fold site of Al, with 5 N at 2.14 to 2.88 Å. Those two atoms are 3.11 Å apart."}}, {"method": "HSE06", "charge": -1, "stable_for_fermi_levels_eV": [5.5, 5.6], "net_spin_μB": 1, "structure": "One Y lies 0.39 Å from a 4-fold site of Al, with 5 N at 2.16 to 2.62 Å. One B lies 0.86 Å from a 4-fold site of Al, with 3 N at 1.52 to 1.59 Å and 2 Al at 2.38 to 2.39 Å. Those two atoms are 3.17 Å apart. Its largest moments, in μB, are 0.43 on B.", "energy_eV": {"HSE06": -2922.411}, "of_which_Kumagai_Oba_correction_eV": 0.11, "nearest_atoms": ["Y -1.09 0.64 0.96", "B 1.09 -0.64 -0.96", "N 0.74 -0.44 0.51", "N 1.84 0.55 -1.70", "N 0.45 -1.88 -1.70", "N -2.98 -0.36 0.65", "N -1.19 2.78 0.65", "N -1.17 0.67 3.29", "Al 3.44 -0.31 -1.13", "Al 2.00 -2.85 -1.13", "N -1.40 0.81 -1.64"], "next_state_found": {"method": "HSE06", "higher_by_eV": {"HSE06": 0.1}, "net_spin_μB": 1, "structure": "One Y lies 0.34 Å from a 4-fold site of Al, with 5 N at 2.17 to 2.73 Å. One B lies 0.59 Å from a 4-fold site of Al, with 3 N at 1.43 to 1.55 Å. Those two atoms are 3.08 Å apart. Its largest moments, in μB, are 0.26 on Y."}}, {"method": "HSE06", "charge": -2, "stable_for_fermi_levels_eV": null, "net_spin_μB": 0, "structure": "One Y lies 0.41 Å from a 4-fold site of Al, with 5 N at 2.14 to 2.59 Å. One B lies between the sites, with 3 N at 1.58 to 1.66 Å and 2 Al at 2.15 Å. A 4-fold site of Al is empty, 2.69 Å from the Y and 1.03 Å from the B. Those two atoms are 3.27 Å apart.", "energy_eV": {"HSE06": -2916.811}, "of_which_Kumagai_Oba_correction_eV": 0.616}, {"method": "HSE06", "charge": -3, "stable_for_fermi_levels_eV": null, "net_spin_μB": 1, "structure": "One B lies 0.61 Å from a 4-fold site of Al, with 3 N at 1.37 to 1.55 Å. One Y lies 0.41 Å from a 4-fold site of Al, with 5 N at 2.20 to 2.76 Å and 2 Al at 2.80 to 2.81 Å. Those two atoms are 3.12 Å apart. Its largest moments, in μB, are 0.33 on Y.", "energy_eV": {"HSE06": -2910.306}, "of_which_Kumagai_Oba_correction_eV": 1.414}], "search": {"charges_tried": [-4, -3, -2, -1, 0, 1, 2, 3, 4], "r2SCAN_relaxations_in_the_small_cell": 545, "r2SCAN_relaxations_in_the_main_cell": 66, "HSE06_relaxations": 26}, "host_crystal": {"lattice": "relaxed in r²SCAN", "primitive_cell_Å": ["3.1066 0.0000 0.0000", "-1.5533 2.6904 0.0000", "0.0000 0.0000 4.9785"], "atoms_Å": ["Al 0.0000 1.7936 0.0010", "Al 1.5533 0.8968 2.4902", "N 0.0000 1.7936 1.9008", "N 1.5533 0.8968 4.3900"], "static_permittivity_in_r2SCAN_xx_yy_zz": [7.7, 7.7, 9.1], "supercells": {"small": {"atoms": 72, "nearest_image_Å": 9.6}, "main": {"atoms": 160, "nearest_image_Å": 12.4, "matrix": [[-4, 0, 0], [1, -2, 2], [2, 5, 0]], "k_point": [0.188, 0.145, 0.25]}, "large": {"atoms": 320, "nearest_image_Å": 15.9}}}, "run_times": ["search of many r²SCAN relaxations, four at a time, in the small cell, 11 runs (72 atoms): 343 to 1,092 s each on 16 vCPUs (AMD EPYC, Intel Xeon).", "r²SCAN relaxation, in the main cell, 70 runs: 26 to 228 s each on 8 vCPUs (AMD EPYC, Intel Xeon).", "HSE06 band edges, in the primitive cell (4 atoms): 8 s on 32 vCPUs (AMD EPYC).", "r²SCAN band edges, in the primitive cell, 2 runs (4 atoms): 6 to 10 s each on 32 vCPUs (AMD EPYC).", "HSE06 relaxation, in the main cell, 27 runs: 5 to 12 s each on one H100.", "r²SCAN relaxation, in the large cell: 29 s on 32 vCPUs (AMD EPYC).", "r²SCAN relaxation, in the large cell, 4 runs: 5 to 7 s each on one H100.", "PBE0 relaxation, in the main cell, 5 runs: 4 to 7 s each on one H100.", "PBE0 band edges, in the primitive cell (4 atoms): 9 s on 32 vCPUs (AMD EPYC)."]}